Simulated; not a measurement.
{"formula": "Al2Am6SiS14", "space_group": "P3", "property": "electric field gradients and quadrupole couplings", "method": {"name": "r²SCAN", "program": "dft", "known_error": "In our tests on 74 crystals, none a known magnet or with a U, 83 quadrupole couplings lay typically 10% from the measured ones, but small ones can be far off, and in four salts with nearly degenerate d orbitals Fe's Mössbauer splittings were mostly 1.6 to 3 times too large."}, "notes": ["The gradients are for atoms at rest. Vzz is the tensor's principal value of largest size. A coupling is the size of eQVzz/h, for the isotope's tabulated quadrupole moment Q (Stone, IAEA, INDC(NDS)-0833, 2021). A site's number counts its element's sites in the structure's order.", "Spin–orbit coupling is left out, which can move the gradients at and beside Am. In our tests it moved some heavy elements' by next to nothing, and Bi's in Bi₂Se₃ by over half.", "The gradients are those of the magnetic state, whose order, uneven filling of the orbitals or slight distortion can give a site a gradient or an asymmetry that the structure's symmetry forbids. Where it makes a site's atoms differ, the largest is given. An NQR line leaves out the hyperfine field of that order, which would split it.", "The remaining notes are on the crystal's structure and ground state.", "Nearly all the compounds of Am from which the hull is built are copies of like elements' compounds, so a missing competing phase is likelier than usual.", "A partly filled 5f shell has several states in r²SCAN, and a calculation can end in one that is up to 0.1 eV per atom above the lowest, with another gap and another ranking of the magnetic orders. In our tests against measurement, r²SCAN bound trivalent americium too weakly, by about 0.8 eV for each Am atom, and tetravalent by 0.4. So it can make americium divalent where it really isn't.", "The ground state's moments on americium are the spins alone, without the orbital moments that spin–orbit coupling brings. In trivalent americium, the usual kind, the orbital moment cancels the spin, so americium may really have no moment.", "r²SCAN puts the filled 5f levels of americium too high and the empty ones too low, so the real gap may be much wider than r²SCAN's.", "r²SCAN can choose the wrong magnetic order, or give one to a crystal that really has none."], "caution": "Some of these results are doubtful; see the notes after them.", "structure": {"cell": {"a": 9.928, "c": 5.941}, "sites": [["Al", "1a", 0, 0, 0], ["Al", "1b", "1/3", "2/3", 0.1183], ["Am", "3d", 0.1053, 0.3008, 0.4231], ["Am", "3d", 0.4619, 0.4287, 0.9343], ["Si", "1c", "2/3", "1/3", 0.5083], ["S", "1a", 0, 0, 0.6248], ["S", "1c", "2/3", "1/3", 0.154], ["S", "3d", 0.1035, 0.5751, 0.354], ["S", "3d", 0.182, 0.4297, 0.8913], ["S", "3d", 0.2377, 0.1461, 0.1501], ["S", "3d", 0.442, 0.1889, 0.6483]], "relaxed_in": "r²SCAN", "starting_structure": "a guess, made by putting other elements into another crystal's structure, with its cell estimated from like compounds, by learned potentials and a fit to DFT's volumes"}, "values": {"sites": {"Al1": {"Vzz_1e21_V_per_m2": -0.21, "asymmetry": 0.0, "Vzz_axis": "along c (towards a neighbouring S)", "isotope": "27Al", "quadrupole_coupling_size_MHz": 0.735, "highest_NQR_line_MHz": 0.22}, "Al2": {"Vzz_1e21_V_per_m2": 0.123, "asymmetry": 0.0, "Vzz_axis": "along c", "isotope": "27Al", "quadrupole_coupling_size_MHz": 0.437, "highest_NQR_line_MHz": 0.131}, "Am1": {"Vzz_1e21_V_per_m2": null}, "Am2": {"Vzz_1e21_V_per_m2": null}, "Si": {"Vzz_1e21_V_per_m2": -0.53, "asymmetry": 0.0}, "S1": {"Vzz_1e21_V_per_m2": 3.76, "asymmetry": 0.0, "isotope": "33S", "quadrupole_coupling_size_MHz": 6.31, "highest_NQR_line_MHz": 3.16}, "S2": {"Vzz_1e21_V_per_m2": 9.55, "asymmetry": 0.0, "isotope": "33S", "quadrupole_coupling_size_MHz": 16.0, "highest_NQR_line_MHz": 8.01}, "S3": {"Vzz_1e21_V_per_m2": 3.25, "asymmetry": 0.5, "isotope": "33S", "quadrupole_coupling_size_MHz": 5.46, "highest_NQR_line_MHz": 2.84}, "S4": {"Vzz_1e21_V_per_m2": 3.43, "asymmetry": 0.26, "isotope": "33S", "quadrupole_coupling_size_MHz": 5.75, "highest_NQR_line_MHz": 2.91}, "S5": {"Vzz_1e21_V_per_m2": 3.01, "asymmetry": 0.61, "isotope": "33S", "quadrupole_coupling_size_MHz": 5.04, "highest_NQR_line_MHz": 2.68}, "S6": {"Vzz_1e21_V_per_m2": 8.88, "asymmetry": 0.2, "isotope": "33S", "quadrupole_coupling_size_MHz": 14.9, "highest_NQR_line_MHz": 7.5}}}, "ground_state": {"method": "r²SCAN", "program": "dft", "energy_above_hull_meV_per_atom": 14, "magnetic_order": "ferromagnetic"}, "notes_on_the_results": {"notes": ["In 10²¹ V/m², Vzz comes out as −20.7 (asymmetry 0.98) at Am1 and −22.0 (asymmetry 0.72) at Am2. That isn't given as a value, since the f shell may be partly filled, and this calculation can't be relied on for which of its orbitals are filled.", "By Löwdin's projections, Al1's p orbital along the axis of Vzz holds 0.56 electrons, and the two across it 0.54 each on average; Al2's p orbital along the axis of Vzz holds 0.55 electrons, and the two across it 0.57 each on average. These counts move charge from anions to cations, so they compare only between sites with like neighbours, and to about 0.03 electron. In our tests an imbalance of under 0.2 electron followed the gradient poorly.", "Where the asymmetry is near 1, Vzz's sign and axis say little."]}, "run_times": {"this_property": ["r²SCAN single point with electric field gradients, 2 runs (23 atoms, spin-polarised): 5.2 min (225 k-points) and 9.3 min (486 k-points) on 16 vCPUs (Intel Xeon).", "r²SCAN single point (23 atoms, 252 k-points, spin-polarised): 6.7 min on 16 vCPUs (Intel Xeon).", "Together these used 5.7 vCPU-hours."]}}